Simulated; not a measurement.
{"film": "amorphous GeSe", "guest": "Mo", "charge": "+1", "method": "Plane-wave PAW DFT in our DFT code, at Γ, in fixed periodic cells with one added atom of the guest. Many starts were proposed by a learned potential, and r²SCAN found every structure here, with a cutoff of 330 eV, coarse grids and a held total spin. Energies are single points at those structures, with a free spin and the program's search for lower electronic states, in r²SCAN, r²SCAN+rVV10 and PBEsol at 570 eV, and in HSE06 and DD-PBE0 at 510 eV. (The cutoffs are smooth, and the program's warnings quote their upper ends, 10% higher.) Another method may prefer another site, spin or path than r²SCAN's. DD-PBE0 is PBE0 with 1/ε∞ of exact exchange, here 0.11. A full shell with a wide gap was tested for a magnetic state only in r²SCAN. There is no spin–orbit coupling, and no thermal or zero-point term. A cell's highest filled and lowest empty Kohn–Sham levels are given where they lie at the guest, shifted for its images, which can put them outside the gap.", "cells": "The film is modelled by 6 periodic cells, with no surface, which were chosen from 10 for a low energy and a wide gap. First a learned NEP potential quenched them from the melt at a median rate of about 0.5 K/ps under 0.3 GPa, and the learned PET-MAD-S 1.6 annealed those. r²SCAN, in an earlier build of our DFT code, then aged each by keeping whichever of over 100 local disturbances lowered it, and r²SCAN+rVV10 relaxed it to zero stress. This record uses 2 of them.", "check_against_measurements": "This film and charge haven't been checked. In the method's main check, which it missed, singly charged ions' barriers in SiO₂ and As₂Se₃ were about a quarter too low. Six looser comparisons were from 56% too low to 31% too high, and four disputed or doubtful measurements were missed by factors of 2 to 9.", "known_errors": "Cells' barriers scatter by a median 21% of their mean. A missed chain leaves a barrier too high, and a missed site too low. Searched twice as hard from another seed, 11 barriers under 2.8 eV moved by a mean of 7% (37% at worst). Higher ones are usually too high: 11 moved by a mean of 12% (39% at worst), mostly downwards. The RPA, at r²SCAN's structures, differed from 113 full shells' barriers by a mean of 4%, and VASP's r²SCAN from 14 barriers by 1%. In cells four times as large, 9 barriers at charge +1 moved by a mean of 1.4%, and 3 other saddles weren't found again. Real films have rarer and deeper traps, and other defects, than a few small cells do.", "film_alone": {"atoms_in_a_cell": {"Ge": 52, "Se": 52}, "density_g_per_cm3": 4.72, "r²SCAN_permittivity_at_Γ_as_a_median_of_three_cells": {"static": 15.19, "optical": 8.98}, "gap_at_Γ_eV": {"r²SCAN": 0.98, "r²SCAN+rVV10": 0.97, "PBEsol": 0.78, "HSE06": 1.33, "DD-PBE0": 1.3}}, "definitions": "A cell's barrier is the highest top on the lowest chain of hops found that takes the guest from its lowest site to a site at least 10 Å away, and counts from the lowest site. The search, in r²SCAN, pulled the guest from the low sites in many directions, ran elastic bands between some of them, converged the saddles that mattered, and relaxed to both sides of each. The other methods were run only at the first site and r²SCAN's one or two highest tops, so they can miss their own highest. It's that atom's own barrier, with no field and no other defect. The charge is the whole cell's, and the barrier has no correction for its images. The film's strain energy is that of its atoms as they stand, with the guest taken away, over the untouched film. Its lasting change compares the last site with the first, each emptied and relaxed. Two of the film's atoms count as bonded up to 0.33 Å over their covalent radii's sum, unless both are Si, Ge, B or P and they share two or more N, O or C neighbours. A bond is listed as broken or made only if their distance also changes by over 0.5 Å, and a metal's contacts with metals, Si or Ge aren't listed.", "this_charge's_mean_energy_over_the_stablest_at_mid-gap_eV": {"r²SCAN": 0.18, "HSE06": 0.21}, "mean_barrier_eV": {"r²SCAN": 2.3, "r²SCAN+rVV10": 2.32, "PBEsol": 2.24, "HSE06": 2.54, "DD-PBE0": 2.42}, "methods_spread_percent_of_r²SCAN's": 13, "methods_agree_on_the_cells'_order": false, "rates": {"about": "log₁₀ of the rate a second of such a move, from each method's mean barrier, with an assumed prefactor of 10¹³ a second, no field, and the film and the charge unchanged. An error of 0.2 eV is 1.5 powers of ten at 400 °C.", "100 °C": {"r²SCAN": -18.1, "r²SCAN+rVV10": -18.3, "PBEsol": -17.3, "HSE06": -21.3, "DD-PBE0": -19.7, "r²SCAN's_slowest_and_fastest_cells": [-20.1, -16.0]}, "400 °C": {"r²SCAN": -4.2, "r²SCAN+rVV10": -4.4, "PBEsol": -3.8, "HSE06": -6.0, "DD-PBE0": -5.1, "r²SCAN's_slowest_and_fastest_cells": [-5.4, -3.1]}}, "by_cell": {"cell 1": {"search": "9 paths that a learned potential proposed, 699 pulls (211 of them drawing together atoms of the film that had lost a bond) and 10 bands met 571 sites and 64 converged saddles, in 45,758 force calls, of which the last 7,803 gained little or nothing. It had gone on from a lower site that was found after it first ended.", "barrier_eV": {"r²SCAN": 2.45, "r²SCAN+rVV10": 2.46, "PBEsol": 2.18, "HSE06": 2.56, "DD-PBE0": 2.4}, "r²SCAN": {"lowest_site": {"film's_bonds_changed": {"broken": {"Ge–Se": 12, "Ge–Ge": 2}, "made": {"Ge–Ge": 3, "Ge–Se": 8}}, "neighbours_Å": "Se 2.61, Se 2.61, Se 2.62, Ge 2.68, Se 2.69, Se 2.72, Ge 2.76", "guest's_Bader_charge_e": 1.11, "cell's_moment_μB": 3.0, "guest's_Hirshfeld_moment_μB": 1.75, "film's_strain_energy_eV": 1.5, "atoms_within_3.6_Å_of_the_guest_xyz": "Se -0.47 0.84 2.43; Se 2.51 0.29 0.68; Se 1.20 -1.27 -1.95; Ge -2.13 0.37 -1.58; Se 0.52 2.36 -1.19; Se -2.45 -1.16 0.25; Ge 0.50 -2.22 1.56; Ge 1.56 0.97 -2.89; Ge -2.85 0.53 2.01"}, "highest_top": {"distance_from_the_lowest_site_Å": 8.9, "film's_bonds_changed_since_then": {"broken": {"Ge–Se": 8, "Ge–Ge": 1}, "made": {"Ge–Se": 8, "Ge–Ge": 1}}, "neighbours_Å": "Se 2.33, Se 2.45, Se 2.56, Ge 2.61, Ge 2.64, Se 2.65", "guest's_Bader_charge_e": 1.04, "cell's_moment_μB": 1.0, "guest's_Hirshfeld_moment_μB": 0.84, "highest_filled_level": {"over_the_film's_valence_edge_eV": 0.15, "share_on_the_guest": 0.21}, "film's_strain_energy_eV": 2.86, "atoms_within_3.6_Å_of_the_guest_xyz": "Se 0.75 -0.26 2.19; Se 1.94 0.92 -1.17; Se -0.46 -2.13 -1.35; Ge -0.95 2.40 0.40; Ge 2.46 -0.91 0.29; Se -2.57 0.60 -0.25; Ge -0.54 2.89 -2.06"}, "hops": [{"top_eV": 2.41, "neighbours_at_the_top_Å": "Se 2.47, Ge 2.56, Se 2.58, Se 2.60, Se 2.69", "next_site_eV": 1.7, "neighbours_there_Å": "Se 2.46, Se 2.55, Se 2.64, Se 2.64, Ge 2.65, Se 2.69", "guest_moves_Å": 4.3, "film's_largest_move_Å": 1.9, "lesser_sites_passed": 5}, {"top_eV": 2.39, "top_is": "the highest point of a pull or a band, as no saddle converged", "neighbours_at_the_top_Å": "Se 2.49, Se 2.56, Ge 2.64, Se 2.64, Se 2.70", "next_site_eV": 1.54, "neighbours_there_Å": "Se 2.54, Ge 2.56, Se 2.65, Ge 2.65, Se 2.66, Se 2.72, Se 2.90", "guest_moves_Å": 2.5, "film's_largest_move_Å": 1.6, "lesser_sites_passed": 4}, {"top_eV": 2.09, "neighbours_at_the_top_Å": "Se 2.54, Ge 2.58, Ge 2.65, Se 2.65, Se 2.67, Se 2.76, Se 2.90", "next_site_eV": 1.44, "neighbours_there_Å": "Se 2.57, Ge 2.58, Ge 2.64, Se 2.66, Se 2.69, Se 2.72, Se 2.84", "guest_moves_Å": 0.2, "film's_largest_move_Å": 3.9, "lesser_sites_passed": 3}, {"top_eV": 2.28, "neighbours_at_the_top_Å": "Se 2.44, Se 2.53, Se 2.57, Ge 2.57, Se 2.88, Se 2.97", "next_site_eV": 1.48, "neighbours_there_Å": "Ge 2.51, Se 2.55, Se 2.59, Ge 2.62, Se 2.71, Se 2.80, Se 2.82", "guest_moves_Å": 0.0, "film's_largest_move_Å": 1.5, "lesser_sites_passed": 3}, {"top_eV": 2.25, "neighbours_at_the_top_Å": "Se 2.48, Se 2.49, Ge 2.50, Ge 2.58, Se 2.88, Se 3.29", "next_site_eV": 1.59, "neighbours_there_Å": "Se 2.50, Se 2.51, Se 2.58, Ge 2.60, Ge 2.65, Se 2.65, Se 2.77", "guest_moves_Å": 3.4, "film's_largest_move_Å": 1.5, "lesser_sites_passed": 2}, {"top_eV": 2.45, "neighbours_at_the_top_Å": "Se 2.33, Se 2.45, Se 2.56, Ge 2.61, Ge 2.64, Se 2.65", "next_site_eV": 1.29, "neighbours_there_Å": "Ge 2.43, Ge 2.50, Se 2.58, Ge 2.59, Se 2.65, Se 2.78, Se 2.83, Ge 3.03", "guest_moves_Å": 2.3, "film's_largest_move_Å": 1.7, "lesser_sites_passed": 6}], "film's_bonds_changed_at_the_end": {"broken": {"Ge–Se": 4, "Ge–Ge": 2}, "made": {"Ge–Se": 5, "Ge–Ge": 1}}, "lasting_change_in_the_film_eV": -0.13}}, "cell 2": {"search": "9 paths that a learned potential proposed, 389 pulls (166 of them drawing together atoms of the film that had lost a bond) and 27 bands met 337 sites and 52 converged saddles, in 26,209 force calls, of which the last 4,445 gained little or nothing.", "barrier_eV": {"r²SCAN": 2.15, "r²SCAN+rVV10": 2.17, "PBEsol": 2.31, "HSE06": 2.53, "DD-PBE0": 2.44}, "r²SCAN": {"lowest_site": {"film's_bonds_changed": {"broken": {"Ge–Ge": 1, "Ge–Se": 1}, "made": {"Ge–Se": 1}}, "neighbours_Å": "Ge 2.52, Ge 2.57, Ge 2.61, Se 2.62, Se 2.62, Ge 2.63, Se 2.64, Se 2.70", "guest's_Bader_charge_e": 0.84, "cell's_moment_μB": 1.0, "guest's_Hirshfeld_moment_μB": 0.77, "lowest_empty_level": {"over_the_film's_valence_edge_eV": 0.62, "share_on_the_guest": 0.4}, "film's_strain_energy_eV": 1.48, "atoms_within_3.6_Å_of_the_guest_xyz": "Ge -0.23 -1.97 -1.55; Ge 2.27 0.95 0.75; Ge -1.90 0.91 -1.54; Se -0.84 2.48 -0.03; Se -1.96 -1.26 1.21; Ge 0.14 0.15 2.63; Se 1.80 0.87 -1.73; Se 1.65 -2.13 0.13"}, "highest_top": {"distance_from_the_lowest_site_Å": 7.2, "film's_bonds_changed_since_then": {"broken": {"Ge–Se": 3}, "made": {"Ge–Ge": 2}}, "neighbours_Å": "Se 2.41, Se 2.52, Ge 2.52, Se 2.55, Ge 2.61", "guest's_Bader_charge_e": 0.94, "cell's_moment_μB": 1.0, "guest's_Hirshfeld_moment_μB": 1.44, "film's_strain_energy_eV": 2.48, "atoms_within_3.6_Å_of_the_guest_xyz": "Se 0.09 2.39 0.32; Se 2.06 -0.84 -1.17; Ge -1.95 0.25 -1.58; Se -2.06 -1.09 1.05; Ge 0.75 1.03 2.28"}, "hops": [{"top_eV": 1.74, "neighbours_at_the_top_Å": "Se 2.43, Se 2.52, Ge 2.53, Se 2.59, Ge 2.60, Ge 2.68", "next_site_eV": 0.8, "neighbours_there_Å": "Se 2.44, Se 2.53, Ge 2.56, Ge 2.56, Se 2.62, Ge 2.65, Se 2.65", "guest_moves_Å": 2.2, "film's_largest_move_Å": 1.7, "lesser_sites_passed": 2}, {"top_eV": 2.03, "neighbours_at_the_top_Å": "Se 2.38, Se 2.39, Se 2.43, Ge 2.48", "next_site_eV": 1.27, "neighbours_there_Å": "Se 2.33, Se 2.48, Ge 2.48, Se 2.49, Ge 2.77", "guest_moves_Å": 4.9, "film's_largest_move_Å": 2.1, "lesser_sites_passed": 11}, {"top_eV": 1.99, "neighbours_at_the_top_Å": "Se 2.40, Se 2.41, Ge 2.51, Ge 2.61, Se 3.26, Se 3.28", "next_site_eV": 0.8, "neighbours_there_Å": "Se 2.49, Se 2.55, Ge 2.56, Ge 2.61, Se 2.65, Se 2.65, Ge 2.93", "guest_moves_Å": 1.5, "film's_largest_move_Å": 1.5, "lesser_sites_passed": 1}, {"top_eV": 1.9, "neighbours_at_the_top_Å": "Ge 2.52, Se 2.53, Se 2.58, Se 2.59, Ge 2.60, Se 2.65", "next_site_eV": 0.87, "neighbours_there_Å": "Se 2.53, Se 2.55, Se 2.56, Ge 2.59, Ge 2.60, Se 2.69, Ge 3.18", "guest_moves_Å": 2.3, "film's_largest_move_Å": 2.3, "lesser_sites_passed": 3}, {"top_eV": 2.15, "neighbours_at_the_top_Å": "Se 2.41, Se 2.52, Ge 2.52, Se 2.55, Ge 2.61", "next_site_eV": 0.95, "neighbours_there_Å": "Se 2.49, Ge 2.57, Ge 2.63, Se 2.65, Se 2.73, Ge 2.75, Se 2.78", "guest_moves_Å": 3.8, "film's_largest_move_Å": 1.9, "lesser_sites_passed": 4}, {"top_eV": 1.95, "neighbours_at_the_top_Å": "Se 2.36, Se 2.43, Se 2.44, Ge 2.56, Ge 2.77", "next_site_eV": 1.2, "neighbours_there_Å": "Se 2.50, Se 2.50, Se 2.51, Se 2.56, Ge 2.57, Se 2.94", "guest_moves_Å": 3.4, "film's_largest_move_Å": 1.4, "lesser_sites_passed": 4}], "film's_bonds_changed_at_the_end": {"broken": {"Ge–Se": 3}, "made": {"Ge–Se": 3}}, "lasting_change_in_the_film_eV": 0.0}}}, "doubts": ["Some of these results are doubtful; see the notes after them."], "notes_on_the_results": {"doubts": ["At the lowest site in cell 1, in r²SCAN, r²SCAN+rVV10, PBEsol, HSE06 and DD-PBE0, a hole lies in the film, or in a new bond between its anions.", "At the lowest site in cell 1, the state in r²SCAN, r²SCAN+rVV10, HSE06 and DD-PBE0 has a moment of about 3 μB, but the structure was found with 1."]}, "run_times": ["further relaxations at one charge, in r²SCAN at the searches' cutoff, in our DFT code, 2 runs (105 atoms): 338 to 393 s each on one H100.", "a stretch of the search for hops, in r²SCAN at the searches' cutoff, in our DFT code, 8 runs (105 atoms): 976 to 4,234 s each on one H100.", "relaxations of the film with the guest taken out, in r²SCAN at the searches' cutoff, in our DFT code, 3 runs (104 atoms): 433 to 1,310 s each on 4 vCPUs (AMD EPYC 9755).", "single points in r²SCAN, with the search for lower states, in our DFT code, 8 runs (104 to 105 atoms): 180 to 2,441 s each on 8 vCPUs (AMD EPYC 9755).", "searches for saddles and their ends with a learned potential, and not DFT, 4 runs (105 atoms): 649 to 705 s each on one shared H100.", "saddles from proposed paths, in r²SCAN at the searches' cutoff, in our DFT code, 2 runs (105 atoms): 951 to 997 s each on one H100.", "single points in r²SCAN, then r²SCAN+rVV10, then PBEsol, with the search for lower states, in our DFT code, 6 runs (105 atoms): 539 to 1,267 s each on 8 vCPUs (AMD EPYC 9755, Intel Xeon).", "single points in HSE06, then DD-PBE0, with the search for lower states, in our DFT code, 6 runs (105 atoms): 39 to 81 s each on one H100.", "bands that could complete a lower chain, in r²SCAN at the searches' cutoff, in our DFT code, 2 runs (105 atoms): 132 to 147 s each on one H100."]}